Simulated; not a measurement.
{"formula": "CaZrGeO5", "space_group": "P-1", "property": "point defect", "of": {"defect": "Ca on Zr's site", "site": ["Zr", "1a", 0, 0, 0]}, "method": {"name": "r²SCAN supercell at one k-point, searched from several starting structures in PBEsol, corrected for its size, and set against HSE06's band edges", "program": "VASP 6.6.1, with our DFT code for the band edges and the permittivity, and pydefect 0.10.1 for the correction", "known_error": "This sort of defect wasn't checked systematically, but donors' levels deeper than 0.1 eV were 0.4 eV from measured ones on average, and anion vacancies' 0.6 eV; formation energies were 0.5 eV off for Schottky and Frenkel pairs, nearly all in halides, and a like calculation of neutral oxygen vacancies was 0.8 eV off."}, "notes": ["Charges from 0 to −2 were calculated, in a supercell of 80 atoms whose images lie 10.5 Å apart. There, at one mean-value k-point, away from Γ, VASP relaxed eleven defect structures with PBEsol, and then, with r²SCAN, the best at each charge that the defect held. A relaxation stops, often at its first step in the second functional, once it is predicted to gain under 4 meV more in the first or 8 meV in the second, and that gain is counted. One that runs out of steps may have up to 50 meV left. The size correction (after Kumagai and Oba) uses a static permittivity of 13 to 20 by axis. Of two sites it is on the one that is lowest at a charge of −2, by 0.11 eV in PBEsol. Its other charges were started only there, and on another site its levels may differ.", "Each charge's spin was chosen at a k-point that splits degenerate levels, and in PBEsol unless another came close there, so a higher one may be the true one. Only the nearest neighbours are listed, so longer bonds may be left out.", "The remaining notes are on the crystal's structure and ground state.", "The gap in r²SCAN is typically 20 to 30% too narrow, by our tests."], "caution": "Some of these results are doubtful; see the notes after them.", "structure": {"cell": {"a": 5.579, "b": 5.79, "c": 7.469, "alpha": 104.42, "beta": 101.78, "gamma": 107.29}, "sites": [["Ca", "2i", 0.3462, 0.6811, 0.2052], ["Zr", "1a", 0, 0, 0], ["Zr", "1b", 0, 0, 0.5], ["Ge", "2i", 0.3148, 0.6747, 0.7508], ["O", "2i", 0.0734, 0.6627, 0.8728], ["O", "2i", 0.1028, 0.9303, 0.2509], ["O", "2i", 0.2829, 0.3748, 0.6045], ["O", "2i", 0.3112, 0.891, 0.6251], ["O", "2i", 0.3975, 0.2459, 0.0567]], "relaxed_in": "r²SCAN", "starting_structure": "a calculated one from the Materials Project"}, "values": {"stable_charges": null, "transition_levels": null, "formation_energy_with_fermi_level_at_valence_band_top_eV": null, "formation_energy_with_fermi_level_in_mid_gap_eV": null}, "ground_state": {"method": "r²SCAN", "program": "our DFT code", "energy_above_hull_meV_per_atom": 10, "magnetic_order": "none"}, "notes_on_the_results": {"notes": ["The band edges are HSE06's, by our DFT code, 5.7 eV apart. Aligned by the mean electrostatic potential, HSE06's valence-band top lies 0.77 eV below r²SCAN's, and its conduction-band bottom 0.36 eV above r²SCAN's, whose gap is 4.54 eV with the supercell's settings. Unless it is said below, a deep level stays put while those edges move, so its depth changes by that edge's shift.", "The defect's levels aren't settled, since at a charge of −1 a run didn't finish or didn't settle.", "The study goes on without counting those runs of the defect, so none of the numbers below is settled. As the Fermi level rises through the gap, the defect's charge goes from 0 to −1, then −2. (0/−1) isn't settled: it comes out 1.22 eV above the valence-band top and 4.45 eV below the conduction-band bottom, but would move towards the trapped hole's level by as much as that one is too deep. The crossing (0/−2) doesn't depend on that, and lies 1.64 eV above the valence-band top. (−1/−2) lies 2.07 eV above the valence-band top and 3.60 eV below the conduction-band bottom: its hole traps itself on a single O (one with 2 Ca and 1 Zr neighbours). That comes from the closed shell's own orbital, counted from the band edge, which avoids the self-interaction that spreads such a carrier. This level moves with that edge, so HSE06's shift is no part of its depth.", "At a charge of −2, it has 6 O at 2.20 to 2.32 Å, where Zr had 6 O at 2.02 to 2.14 Å. At a charge of 0, with two unpaired electrons and 81% of the atoms' spin on two O, it has 6 O at 2.28 Å, where Zr had 6 O at 2.02 to 2.14 Å. At a charge of −1 the defect has the trapped hole. 82% of its orbital is on one O. The O's bond to Zr, of 1.91 Å, lengthens by 0.23 Å, and its 2 bonds to Ca, of 2.19 Å, lengthen by 0.08 Å.", "Formation energy, not settled: 1.40 eV with the Fermi level in mid-gap (3.78 eV at the valence-band top and −4.26 eV at the conduction-band bottom), under the conditions of growth that favour the defect most, with chemical potentials, counted from the elements at 0 K, of −5.85 eV for Ca and −9.03 eV for Zr, in equilibrium with O₂ gas at 1000 K and 1 bar, solid ZrO₂ from the Materials Project, solid CaGeO₃ from the Materials Project and solid Ca₂GeO₄ from the Materials Project. Under the conditions that favour it least, it costs 1.83 eV more. Where the energy is below zero, the defect would form until it had moved the Fermi level. These energies put the crystal 10 meV per atom above its competing phases of other formulas, which is within the functional's error, so it is taken as level with them, which narrows the chemical potentials' range or fixes them.", "At a charge of −1 the defect can capture an electron from the conduction-band bottom, which frees 3.60 eV. Its luminescence isn't settled, since its levels aren't, so these numbers are only for information. The atoms then move, by 3.0 amu^½ Å in mass-weighted distance, and give 1.46 eV to phonons, so the emission peaks at 2.14 eV. Of that relaxation, 0.43 eV is the correction for the cell's size, mostly for the ions' polarisation beyond it. The motion and its forces are only those within the cell. By the forces that set off that motion, the phonons' mean energy is 53 meV, and so the Huang–Rhys factor is 28. That makes the band 0.65 eV wide at half its height in the cold, and 0.74 eV at 300 K. The two states' parabolas cross 0.78 eV up, which is the classical barrier to capture without light. Any error in HSE06's gap passes into these energies.", "No run was made at a positive charge, since the search stops where PBEsol shows no level of the defect's own for more holes, so such a state isn't ruled out."]}, "run_times": {"this_property": ["Our DFT code, r²SCAN single point (16 atoms, 48 k-points): 13 s on 4 vCPUs (AMD EPYC).", "Our DFT code, HSE06 single point with band energies (16 atoms, 36 k-points, bands at 2 k-points): 76 s on 16 vCPUs (AMD EPYC).", "Our DFT code, r²SCAN single point with band energies (16 atoms, 120 k-points, bands at 4 k-points): 9 s on 16 vCPUs (AMD EPYC).", "Our DFT code, r²SCAN DFPT Γ-point phonons, permittivity and Born charges with their ground state (16 atoms, 48 k-points, further k-points of its own for the field's response): 41 s on 16 vCPUs (AMD EPYC).", "pydefect, finite-size charge corrections, 12 runs: 2 to 5 s each on 4 vCPUs (AMD EPYC), summing to 36 s.", "Its runs, timed or not, include those on the perfect crystal, and any on an element, but not those behind its hull of competing phases."]}}